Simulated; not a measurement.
{"formula": "PbF2", "space_group": "Fm-3m", "property": "band gap", "method": {"name": "HSE06, without phonons or spin–orbit coupling, but for the values that name the coupling", "program": "dft", "known_error": "In our tests on ten halides of Tl or Pb, HSE06 without spin–orbit coupling missed the measured gap by 0.3 eV on average, either way."}, "notes": ["The change that spin–orbit coupling makes to the gap is from HSE06 made self-consistent with it.", "In our tests on five halides of Tl or Pb, HSE06's gap with the coupling was 0.4 to 1.0 eV narrower than the measured one."], "values": {"band_gap_eV": 5.73, "gap_type": "indirect", "valence_top_at": "W", "conduction_bottom_at": "X", "least_direct_gap_eV": 5.86, "least_direct_gap_at": "X", "band_gap_with_spin_orbit_eV": 5.34, "least_direct_gap_with_spin_orbit_eV": 5.47}, "measured": ["The measured band gap is 5.84 eV, a direct gap, at 298 K, from the exciton line shape, taken here to be of the form with space group Fm-3m (Findley et al., Physical Review B, 1983).", "A measured gap includes the effects of vibrations and of spin–orbit coupling, which usually narrow it, and an optical one is lower again by the exciton's binding. Where the gap is indirect, a value that isn't said to be direct or indirect may be the lowest direct gap.", "Measured: band gap 5.0 eV (CaF2 type, approximate).", "Measured: band gap 5.0 eV (cubic)."], "structure": {"cell": {"a": 5.921}, "sites": [["Pb", "4a", 0, 0, 0], ["F", "8c", 0.25, 0.25, 0.25]], "relaxed_in": "r²SCAN", "starting_structure": "a measured one from the Crystallography Open Database"}, "ground_state": {"method": "r²SCAN", "program": "dft", "energy_above_hull_meV_per_atom": 0, "band_gap_eV": 4.93, "band_gap_with_spin_orbit_eV": 4.52, "magnetic_order": "none"}, "run_times": {"this_property": ["HSE06 single point with band energies, 2 runs (3 atoms, 5×5×5 k-mesh): 5 s (bands at 3 k-points) and 6 s (bands at 1 k-point) on 16 vCPUs (AMD EPYC).", "HSE06 single point (3 atoms, 4×4×4 k-mesh): 6 s on 16 vCPUs (AMD EPYC).", "HSE06+SOC single point (3 atoms, 4×4×4 k-mesh): 10 s on 16 vCPUs (AMD EPYC).", "Together these used 7.2 vCPU-minutes."]}}